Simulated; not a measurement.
{"series": "dissociative adsorption, as the reaction changes (crystal: Si; face: (001)-2×1; cover of the other sites: none; a guest atom: with one Ga atom just under the site; at the two atoms of one dimer (bare Si and bare Si))", "what_changes": "the reaction", "about": "These values are gathered from the members' own records, and the series may have further members that aren't given here. A pair of members is compared in the methods that have both. The methods disagree on it if two put it in opposite orders, each by more than any stated margin, and it's otherwise too close to tell if one is within that margin. Signs are counted likewise. A percentage is null where the mean size is within the margin. Agreement between methods doesn't show that they're right.", "quantities": [{"quantity": "the barrier from the lowest earlier minimum on the surface to the saddle, in eV", "methods_and_checks": ["Plane-wave PAW DFT on slabs in the DFT code, with no zero-point terms. A learned potential proposed the structures, r²SCAN+rVV10 converged them, and any other method is a single point on those. This sort of step missed our check against measurements. Against 3 measured activation energies of hydrides' and HCl's sticking on Si(001) and Ge(001), with zero-point terms added and the lowest of our mechanisms for each, r²SCAN+rVV10 was off by 0.33 eV on average (98% of their mean size), and too low in each. On the same structures the error was 0.26 eV (77%) in HSE06-D3(BJ), 0.21 eV (62%) in rev-vdW-DF2, 0.19 eV (57%) in RPBE. An apparent activation energy of sticking is only a rough measure of the saddle's energy from the gas. RPBE has no dispersion term, so can put a state that dispersion binds, as it does a large adsorbed molecule, far too high. The methods' agreement is therefore also counted without it."], "members": [{"member": "AsH₃(g) → AsH₂* + H*", "note": "Its own record lists a doubt. ", "r²SCAN+rVV10": 0.59, "HSE06-D3(BJ)": 0.69, "rev-vdW-DF2": 0.58, "RPBE": 0.53}, {"member": "BH₃(g) → BH₂* + H*", "note": "Its own record lists a doubt. In its lowest product a fragment is also bonded to a further atom of the surface, and other members may have missed such a form.", "r²SCAN+rVV10": 0.11, "HSE06-D3(BJ)": 0.12, "rev-vdW-DF2": 0.1, "RPBE": 0.1}, {"member": "GeH₄(g) → GeH₃* + H*", "note": "Its own record says why its value may be off, so it's left out here."}, {"member": "PH₃(g) → PH₂* + H*", "note": "Its own record lists a doubt. ", "r²SCAN+rVV10": 0.74, "HSE06-D3(BJ)": 0.84, "rev-vdW-DF2": 0.73, "RPBE": 0.68}, {"member": "SiH₂Cl₂(g) → SiHCl₂* + H*", "r²SCAN+rVV10": 0.17, "HSE06-D3(BJ)": 0.19, "rev-vdW-DF2": 0.21, "RPBE": 0.2}, {"member": "SiH₃CH₃(g) → SiH₂CH₃* + H*", "note": "Its own record lists a doubt. ", "r²SCAN+rVV10": 0.34, "HSE06-D3(BJ)": 0.39, "rev-vdW-DF2": 0.42, "RPBE": 0.24}, {"member": "SiH₄(g) → SiH₃* + H*", "r²SCAN+rVV10": 0.27, "HSE06-D3(BJ)": 0.3, "rev-vdW-DF2": 0.35, "RPBE": 0.35}, {"member": "Si₂H₆(g) → Si₂H₅* + H*", "note": "Its own record lists a doubt. ", "r²SCAN+rVV10": 0.1, "HSE06-D3(BJ)": 0.13, "rev-vdW-DF2": 0.17, "RPBE": 0.16}], "agreement": {"margin": 0.03, "all methods but RPBE": {"on_each_member's_sign": {"agree": 7, "disagree": 0}, "on_each_pair's_order": {"agree": 20, "disagree": 0, "too_close_to_tell": 1}}, "all methods": {"on_each_member's_sign": {"agree": 7, "disagree": 0}, "on_each_pair's_order": {"agree": 19, "disagree": 1, "too_close_to_tell": 1}}, "HSE06-D3(BJ) against r²SCAN+rVV10": {"on_each_member's_sign": {"agree": 7, "disagree": 0}, "on_each_pair's_order": {"agree": 20, "disagree": 0, "too_close_to_tell": 1}, "mean_difference": 0.0486, "mean_absolute_difference_as_percent_of_the_mean_size": 14.7, "mean_absolute_difference_in_changes_between_members_as_percent_of_their_mean_size": 14.8}, "rev-vdW-DF2 against r²SCAN+rVV10": {"on_each_member's_sign": {"agree": 7, "disagree": 0}, "on_each_pair's_order": {"agree": 20, "disagree": 0, "too_close_to_tell": 1}, "mean_difference": 0.0343, "mean_absolute_difference_as_percent_of_the_mean_size": 12.9, "mean_absolute_difference_in_changes_between_members_as_percent_of_their_mean_size": 17.4}, "RPBE against r²SCAN+rVV10": {"on_each_member's_sign": {"agree": 7, "disagree": 0}, "on_each_pair's_order": {"agree": 19, "disagree": 1, "too_close_to_tell": 1}, "mean_difference": -0.00857, "mean_absolute_difference_as_percent_of_the_mean_size": 17.2, "mean_absolute_difference_in_changes_between_members_as_percent_of_their_mean_size": 28.5}}}, {"quantity": "the largest rise on the whole way from the reactants to the products, any desorption included, in eV", "methods_and_checks": ["Plane-wave PAW DFT on slabs in the DFT code, with no zero-point terms. A learned potential proposed the structures, r²SCAN+rVV10 converged them, and any other method is a single point on those. This sort of step missed our check against measurements. Against 3 measured activation energies of hydrides' and HCl's sticking on Si(001) and Ge(001), with zero-point terms added and the lowest of our mechanisms for each, r²SCAN+rVV10 was off by 0.33 eV on average (98% of their mean size), and too low in each. On the same structures the error was 0.26 eV (77%) in HSE06-D3(BJ), 0.21 eV (62%) in rev-vdW-DF2, 0.19 eV (57%) in RPBE. An apparent activation energy of sticking is only a rough measure of the saddle's energy from the gas. RPBE has no dispersion term, so can put a state that dispersion binds, as it does a large adsorbed molecule, far too high. The methods' agreement is therefore also counted without it."], "members": [{"member": "AsH₃(g) → AsH₂* + H*", "note": "Its own record lists a doubt. ", "r²SCAN+rVV10": 0.59, "HSE06-D3(BJ)": 0.69, "rev-vdW-DF2": 0.58, "RPBE": 0.53}, {"member": "BH₃(g) → BH₂* + H*", "note": "Its own record lists a doubt. In its lowest product a fragment is also bonded to a further atom of the surface, and other members may have missed such a form.", "r²SCAN+rVV10": 0.11, "HSE06-D3(BJ)": 0.12, "rev-vdW-DF2": 0.1, "RPBE": 0.1}, {"member": "GeH₄(g) → GeH₃* + H*", "note": "Its own record says why its value may be off, so it's left out here."}, {"member": "PH₃(g) → PH₂* + H*", "note": "Its own record lists a doubt. ", "r²SCAN+rVV10": 0.74, "HSE06-D3(BJ)": 0.84, "rev-vdW-DF2": 0.73, "RPBE": 0.68}, {"member": "SiH₂Cl₂(g) → SiHCl₂* + H*", "r²SCAN+rVV10": 0.17, "HSE06-D3(BJ)": 0.19, "rev-vdW-DF2": 0.21, "RPBE": 0.39}, {"member": "SiH₃CH₃(g) → SiH₂CH₃* + H*", "note": "Its own record lists a doubt. ", "r²SCAN+rVV10": 0.34, "HSE06-D3(BJ)": 0.39, "rev-vdW-DF2": 0.42, "RPBE": 0.33}, {"member": "SiH₄(g) → SiH₃* + H*", "r²SCAN+rVV10": 0.27, "HSE06-D3(BJ)": 0.3, "rev-vdW-DF2": 0.35, "RPBE": 0.35}, {"member": "Si₂H₆(g) → Si₂H₅* + H*", "note": "Its own record lists a doubt. ", "r²SCAN+rVV10": 0.1, "HSE06-D3(BJ)": 0.13, "rev-vdW-DF2": 0.17, "RPBE": 0.29}], "agreement": {"margin": 0.03, "all methods but RPBE": {"on_each_member's_sign": {"agree": 7, "disagree": 0}, "on_each_pair's_order": {"agree": 20, "disagree": 0, "too_close_to_tell": 1}}, "all methods": {"on_each_member's_sign": {"agree": 7, "disagree": 0}, "on_each_pair's_order": {"agree": 17, "disagree": 2, "too_close_to_tell": 2}}, "HSE06-D3(BJ) against r²SCAN+rVV10": {"on_each_member's_sign": {"agree": 7, "disagree": 0}, "on_each_pair's_order": {"agree": 20, "disagree": 0, "too_close_to_tell": 1}, "mean_difference": 0.0486, "mean_absolute_difference_as_percent_of_the_mean_size": 14.7, "mean_absolute_difference_in_changes_between_members_as_percent_of_their_mean_size": 14.8}, "rev-vdW-DF2 against r²SCAN+rVV10": {"on_each_member's_sign": {"agree": 7, "disagree": 0}, "on_each_pair's_order": {"agree": 20, "disagree": 0, "too_close_to_tell": 1}, "mean_difference": 0.0343, "mean_absolute_difference_as_percent_of_the_mean_size": 12.9, "mean_absolute_difference_in_changes_between_members_as_percent_of_their_mean_size": 17.4}, "RPBE against r²SCAN+rVV10": {"on_each_member's_sign": {"agree": 7, "disagree": 0}, "on_each_pair's_order": {"agree": 17, "disagree": 2, "too_close_to_tell": 2}, "mean_difference": 0.05, "mean_absolute_difference_as_percent_of_the_mean_size": 27.2, "mean_absolute_difference_in_changes_between_members_as_percent_of_their_mean_size": 46.9}}}, {"quantity": "the saddle's energy from the gas, in eV", "methods_and_checks": ["Plane-wave PAW DFT on slabs in the DFT code, with no zero-point terms. A learned potential proposed the structures, r²SCAN+rVV10 converged them, and any other method is a single point on those. This sort of step missed our check against measurements. Against 3 measured activation energies of hydrides' and HCl's sticking on Si(001) and Ge(001), with zero-point terms added and the lowest of our mechanisms for each, r²SCAN+rVV10 was off by 0.33 eV on average (98% of their mean size), and too low in each. On the same structures the error was 0.26 eV (77%) in HSE06-D3(BJ), 0.21 eV (62%) in rev-vdW-DF2, 0.19 eV (57%) in RPBE. An apparent activation energy of sticking is only a rough measure of the saddle's energy from the gas. RPBE has no dispersion term, so can put a state that dispersion binds, as it does a large adsorbed molecule, far too high. The methods' agreement is therefore also counted without it."], "members": [{"member": "AsH₃(g) → AsH₂* + H*", "note": "Its own record lists a doubt. ", "r²SCAN+rVV10": -0.4, "HSE06-D3(BJ)": -0.5, "rev-vdW-DF2": -0.26, "RPBE": 0.12}, {"member": "BH₃(g) → BH₂* + H*", "note": "Its own record lists a doubt. In its lowest product a fragment is also bonded to a further atom of the surface, and other members may have missed such a form.", "r²SCAN+rVV10": -2.09, "HSE06-D3(BJ)": -2.04, "rev-vdW-DF2": -1.85, "RPBE": -1.55}, {"member": "GeH₄(g) → GeH₃* + H*", "note": "Its own record says why its value may be off, so it's left out here."}, {"member": "PH₃(g) → PH₂* + H*", "note": "Its own record lists a doubt. ", "r²SCAN+rVV10": -0.56, "HSE06-D3(BJ)": -0.59, "rev-vdW-DF2": -0.41, "RPBE": -0.03}, {"member": "SiH₂Cl₂(g) → SiHCl₂* + H*", "r²SCAN+rVV10": -0.2, "HSE06-D3(BJ)": -0.33, "rev-vdW-DF2": -0.11, "RPBE": 0.39}, {"member": "SiH₃CH₃(g) → SiH₂CH₃* + H*", "note": "Its own record lists a doubt. ", "r²SCAN+rVV10": -0.25, "HSE06-D3(BJ)": -0.34, "rev-vdW-DF2": -0.12, "RPBE": 0.33}, {"member": "SiH₄(g) → SiH₃* + H*", "r²SCAN+rVV10": -0.13, "HSE06-D3(BJ)": -0.2, "rev-vdW-DF2": -0.01, "RPBE": 0.37}, {"member": "Si₂H₆(g) → Si₂H₅* + H*", "note": "Its own record lists a doubt. ", "r²SCAN+rVV10": -0.49, "HSE06-D3(BJ)": -0.65, "rev-vdW-DF2": -0.36, "RPBE": 0.29}], "agreement": {"margin": 0.03, "all methods but RPBE": {"on_each_member's_sign": {"agree": 6, "disagree": 0, "too_close_to_tell": 1}, "on_each_pair's_order": {"agree": 19, "disagree": 1, "too_close_to_tell": 1}}, "all methods": {"on_each_member's_sign": {"agree": 1, "disagree": 5, "too_close_to_tell": 1}, "on_each_pair's_order": {"agree": 17, "disagree": 2, "too_close_to_tell": 2}}, "HSE06-D3(BJ) against r²SCAN+rVV10": {"on_each_member's_sign": {"agree": 7, "disagree": 0}, "on_each_pair's_order": {"agree": 19, "disagree": 1, "too_close_to_tell": 1}, "mean_difference": -0.0757, "mean_absolute_difference_as_percent_of_the_mean_size": 15.3, "mean_absolute_difference_in_changes_between_members_as_percent_of_their_mean_size": 12.6}, "rev-vdW-DF2 against r²SCAN+rVV10": {"on_each_member's_sign": {"agree": 6, "disagree": 0, "too_close_to_tell": 1}, "on_each_pair's_order": {"agree": 20, "disagree": 0, "too_close_to_tell": 1}, "mean_difference": 0.143, "mean_absolute_difference_as_percent_of_the_mean_size": 24.3, "mean_absolute_difference_in_changes_between_members_as_percent_of_their_mean_size": 7.6}, "RPBE against r²SCAN+rVV10": {"on_each_member's_sign": {"agree": 1, "disagree": 5, "too_close_to_tell": 1}, "on_each_pair's_order": {"agree": 19, "disagree": 1, "too_close_to_tell": 1}, "mean_difference": 0.577, "mean_absolute_difference_as_percent_of_the_mean_size": 98.1, "mean_absolute_difference_in_changes_between_members_as_percent_of_their_mean_size": 15.1}}}, {"quantity": "the adsorption energy, in eV", "methods_and_checks": ["Plane-wave PAW DFT on slabs in the DFT code, with no zero-point terms. A learned potential proposed the structures, r²SCAN+rVV10 converged them, and any other method is a single point on those. This sort of step missed our check against measurements. Against 3 measured activation energies of hydrides' and HCl's sticking on Si(001) and Ge(001), with zero-point terms added and the lowest of our mechanisms for each, r²SCAN+rVV10 was off by 0.33 eV on average (98% of their mean size), and too low in each. On the same structures the error was 0.26 eV (77%) in HSE06-D3(BJ), 0.21 eV (62%) in rev-vdW-DF2, 0.19 eV (57%) in RPBE. An apparent activation energy of sticking is only a rough measure of the saddle's energy from the gas. RPBE has no dispersion term, so can put a state that dispersion binds, as it does a large adsorbed molecule, far too high. The methods' agreement is therefore also counted without it."], "members": [{"member": "AsH₃(g) → AsH₂* + H*", "note": "Its own record lists a doubt.", "r²SCAN+rVV10": -0.99, "HSE06-D3(BJ)": -1.2, "rev-vdW-DF2": -0.84, "RPBE": -0.41}, {"member": "BH₃(g) → BH₂* + H*", "note": "Its own record lists a doubt. In its lowest product a fragment is also bonded to a further atom of the surface, and other members may have missed such a form.", "r²SCAN+rVV10": -2.2, "HSE06-D3(BJ)": -2.16, "rev-vdW-DF2": -1.95, "RPBE": -1.65}, {"member": "GeH₄(g) → GeH₃* + H*", "note": "Its own record lists a doubt.", "r²SCAN+rVV10": -0.4, "HSE06-D3(BJ)": -0.5, "rev-vdW-DF2": -0.34, "RPBE": 0.0}, {"member": "PH₃(g) → PH₂* + H*", "note": "Its own record lists a doubt.", "r²SCAN+rVV10": -1.29, "HSE06-D3(BJ)": -1.43, "rev-vdW-DF2": -1.14, "RPBE": -0.71}, {"member": "SiH₂Cl₂(g) → SiHCl₂* + H*", "r²SCAN+rVV10": -0.36, "HSE06-D3(BJ)": -0.52, "rev-vdW-DF2": -0.32, "RPBE": 0.19}, {"member": "SiH₃CH₃(g) → SiH₂CH₃* + H*", "note": "Its own record lists a doubt.", "r²SCAN+rVV10": -0.6, "HSE06-D3(BJ)": -0.73, "rev-vdW-DF2": -0.54, "RPBE": 0.09}, {"member": "SiH₄(g) → SiH₃* + H*", "r²SCAN+rVV10": -0.4, "HSE06-D3(BJ)": -0.5, "rev-vdW-DF2": -0.35, "RPBE": 0.02}, {"member": "Si₂H₆(g) → Si₂H₅* + H*", "note": "Its own record lists a doubt.", "r²SCAN+rVV10": -0.59, "HSE06-D3(BJ)": -0.78, "rev-vdW-DF2": -0.53, "RPBE": 0.13}], "agreement": {"margin": 0.03, "all methods but RPBE": {"on_each_member's_sign": {"agree": 8, "disagree": 0}, "on_each_pair's_order": {"agree": 24, "disagree": 0, "too_close_to_tell": 4}}, "all methods": {"on_each_member's_sign": {"agree": 3, "disagree": 3, "too_close_to_tell": 2}, "on_each_pair's_order": {"agree": 20, "disagree": 5, "too_close_to_tell": 3}}, "HSE06-D3(BJ) against r²SCAN+rVV10": {"on_each_member's_sign": {"agree": 8, "disagree": 0}, "on_each_pair's_order": {"agree": 24, "disagree": 0, "too_close_to_tell": 4}, "mean_difference": -0.124, "mean_absolute_difference_as_percent_of_the_mean_size": 15.7, "mean_absolute_difference_in_changes_between_members_as_percent_of_their_mean_size": 12.5}, "rev-vdW-DF2 against r²SCAN+rVV10": {"on_each_member's_sign": {"agree": 8, "disagree": 0}, "on_each_pair's_order": {"agree": 24, "disagree": 0, "too_close_to_tell": 4}, "mean_difference": 0.103, "mean_absolute_difference_as_percent_of_the_mean_size": 12.0, "mean_absolute_difference_in_changes_between_members_as_percent_of_their_mean_size": 11.7}, "RPBE against r²SCAN+rVV10": {"on_each_member's_sign": {"agree": 3, "disagree": 3, "too_close_to_tell": 2}, "on_each_pair's_order": {"agree": 22, "disagree": 4, "too_close_to_tell": 2}, "mean_difference": 0.561, "mean_absolute_difference_as_percent_of_the_mean_size": 65.7, "mean_absolute_difference_in_changes_between_members_as_percent_of_their_mean_size": 19.4}}}, {"quantity": "the reaction energy, in eV", "methods_and_checks": ["Plane-wave PAW DFT on slabs in the DFT code, with no zero-point terms. A learned potential proposed the structures, r²SCAN+rVV10 converged them, and any other method is a single point on those. This sort of step missed our check against measurements. Against 3 measured activation energies of hydrides' and HCl's sticking on Si(001) and Ge(001), with zero-point terms added and the lowest of our mechanisms for each, r²SCAN+rVV10 was off by 0.33 eV on average (98% of their mean size), and too low in each. On the same structures the error was 0.26 eV (77%) in HSE06-D3(BJ), 0.21 eV (62%) in rev-vdW-DF2, 0.19 eV (57%) in RPBE. An apparent activation energy of sticking is only a rough measure of the saddle's energy from the gas. RPBE has no dispersion term, so can put a state that dispersion binds, as it does a large adsorbed molecule, far too high. The methods' agreement is therefore also counted without it."], "members": [{"member": "AsH₃(g) → AsH₂* + H*", "note": "Its own record lists a doubt.", "r²SCAN+rVV10": -2.46, "HSE06-D3(BJ)": -2.52, "rev-vdW-DF2": -2.2, "RPBE": -1.84}, {"member": "BH₃(g) → BH₂* + H*", "note": "Its own record lists a doubt. In its lowest product a fragment is also bonded to a further atom of the surface, and other members may have missed such a form.", "r²SCAN+rVV10": -2.41, "HSE06-D3(BJ)": -2.28, "rev-vdW-DF2": -2.11, "RPBE": -1.73}, {"member": "GeH₄(g) → GeH₃* + H*", "note": "Its own record lists a doubt.", "r²SCAN+rVV10": -2.38, "HSE06-D3(BJ)": -2.45, "rev-vdW-DF2": -2.13, "RPBE": -1.79}, {"member": "PH₃(g) → PH₂* + H*", "note": "Its own record lists a doubt.", "r²SCAN+rVV10": -2.31, "HSE06-D3(BJ)": -2.34, "rev-vdW-DF2": -2.06, "RPBE": -1.71}, {"member": "SiH₂Cl₂(g) → SiHCl₂* + H*", "r²SCAN+rVV10": -2.45, "HSE06-D3(BJ)": -2.6, "rev-vdW-DF2": -2.23, "RPBE": -1.57}, {"member": "SiH₃CH₃(g) → SiH₂CH₃* + H*", "note": "Its own record lists a doubt.", "r²SCAN+rVV10": -2.31, "HSE06-D3(BJ)": -2.4, "rev-vdW-DF2": -2.07, "RPBE": -1.62}, {"member": "SiH₄(g) → SiH₃* + H*", "r²SCAN+rVV10": -2.24, "HSE06-D3(BJ)": -2.3, "rev-vdW-DF2": -1.99, "RPBE": -1.65}, {"member": "Si₂H₆(g) → Si₂H₅* + H*", "note": "Its own record lists a doubt.", "r²SCAN+rVV10": -2.61, "HSE06-D3(BJ)": -2.79, "rev-vdW-DF2": -2.35, "RPBE": -1.65}], "agreement": {"margin": 0.03, "all methods but RPBE": {"on_each_member's_sign": {"agree": 8, "disagree": 0}, "on_each_pair's_order": {"agree": 22, "disagree": 2, "too_close_to_tell": 4}}, "all methods": {"on_each_member's_sign": {"agree": 8, "disagree": 0}, "on_each_pair's_order": {"agree": 10, "disagree": 13, "too_close_to_tell": 5}}, "HSE06-D3(BJ) against r²SCAN+rVV10": {"on_each_member's_sign": {"agree": 8, "disagree": 0}, "on_each_pair's_order": {"agree": 22, "disagree": 2, "too_close_to_tell": 4}, "mean_difference": -0.0637, "mean_absolute_difference_as_percent_of_the_mean_size": 4.0, "mean_absolute_difference_in_changes_between_members_as_percent_of_their_mean_size": 75.7}, "rev-vdW-DF2 against r²SCAN+rVV10": {"on_each_member's_sign": {"agree": 8, "disagree": 0}, "on_each_pair's_order": {"agree": 25, "disagree": 0, "too_close_to_tell": 3}, "mean_difference": 0.254, "mean_absolute_difference_as_percent_of_the_mean_size": 10.6, "mean_absolute_difference_in_changes_between_members_as_percent_of_their_mean_size": 18.2}, "RPBE against r²SCAN+rVV10": {"on_each_member's_sign": {"agree": 8, "disagree": 0}, "on_each_pair's_order": {"agree": 12, "disagree": 9, "too_close_to_tell": 7}, "mean_difference": 0.701, "mean_absolute_difference_as_percent_of_the_mean_size": 29.3, "mean_absolute_difference_in_changes_between_members_as_percent_of_their_mean_size": 115.3}}}]}